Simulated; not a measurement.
{"material": "A free film of polar orthorhombic (Pca2₁) Hf0.5Zr0.5O2 with (100) faces, 6 layers of cations thick, at its crystal's own lattice, bare", "series": ["A free film of a compound in the phase polar orthorhombic (Pca2₁) with (100) faces, 6 layers of cations thick, at its crystal's own lattice, bare. What changes is the compound.", "A free film of Hf0.5Zr0.5O2, about 1.5 nm thick, at its crystal's own lattice, bare. What changes is the phase and its face.", "A free film of Hf0.5Zr0.5O2 with faces that come from the fluorite cube's {100}, 6 layers of cations thick, at its crystal's own lattice, bare. What changes is the phase and its face.", "A free film of polar orthorhombic (Pca2₁) Hf0.5Zr0.5O2 with (100) faces, at its crystal's own lattice, bare. What changes is the thickness.", "A free film of polar orthorhombic (Pca2₁) Hf0.5Zr0.5O2 with (100) faces, 6 layers of cations thick, bare. What changes is the strain.", "A free film of polar orthorhombic (Pca2₁) Hf0.5Zr0.5O2 with (100) faces, 6 layers of cations thick, at its crystal's own lattice, with both faces ended alike. What changes is the ending.", "A free film of polar orthorhombic (Pca2₁) Hf0.5Zr0.5O2 with (100) faces, 6 layers of cations thick, at its crystal's own lattice, bare. What changes is the cell, in which a larger one allows more reconstructions."], "method": "Plane-wave PAW DFT in VASP 6.6.1, with static nuclei and a 600 eV cutoff, on a neutral periodic film of Zr6Hf6O24 with 14 Å of vacuum and a dipole correction. It was cut from the crystal's r²SCAN+rVV10 structure (indexed on a cell of 5.248, 5.039 and 5.061 Å at 90.0°, 90.2° and 90.0°), with a face of 5.039 × 5.061 Å at 90.0°. Hf and Zr fill alternate planes, which cross the film. Energies are on a 2×2 k-mesh that is shifted off Γ. Levels are on a 2×2 one with Γ, which can miss a band's edge, and so are HSE06's energies, as differences from r²SCAN+rVV10's. One-shot HSE06 is HSE06's energy and levels on r²SCAN+rVV10's orbitals, without self-consistency. There is no vibrational energy, substrate or electrode. The learned potential PET-MAD, with an electrostatic term of ours, relaxed 314 arrangements of a face on 1 cut between the layers of cations, with the inside held, and then 10 whole films. It also relaxed 18 starts made from the forms that like films take at another thickness or strain, in a smaller cell or in a like compound, or from its own with Hf and Zr exchanged. With steps from PET-MAD, r²SCAN+rVV10 relaxed 2 structures, and this is the lowest that keeps the phase. The others ended -0.14 eV from it. No larger cell was searched, and no other phase unless this film or a like one fell into it. Every atom was free, with no symmetry. The other functionals' values are single points on that structure and on its crystal's. By our own marks, a film keeps its phase if at most a twentieth of its middle layers' bonds break, as few are new, and as vectors they lie within 0.35 Å of the crystal's on average. A bond that moves by over 1.2 Å counts as broken.", "known_errors": ["r²SCAN+rVV10's bare surface energies, as means over Wulff shapes, against 17 measured on oxides, nearly all by calorimetry on powders: 28% off on average (our mark is 25%), and 7 are too large in size; the changes between them are 79% off (mark 50%), and 37 of 49 go the right way. This missed our marks. The measurements disagree too: monoclinic ZrO2 has 3.45 J/m² by its heat of solution (Radha et al., 2009), and 1.93 by that of adsorbing water (Drazin and Castro, 2015).", "r²SCAN+rVV10's shifts of the outer atoms, against 18 from diffraction on TiO2, Al2O3, MgO and ZnO: 64% off on average (our mark is 40%), and 12 are too large in size; 16 of 18 have the right sign. This missed our marks.", "The crystals' ionisation energies in HSE06, one-shot or self-consistent, against 9 from photoemission on oxides and GaN: 7% off on average (our mark is 10%), and 3 are too large in size; the changes between them are 71% off (mark 50%), and 24 of 27 go the right way. This missed our marks.", "A search with twice the effort, from another seed, found a lower form, by over 0.02 J/m², in 0 of 40 bare films that keep their phase. The largest gain was 0.00 J/m², or 0% of their mean surface energy.", "The records give the forms so found, but a film with no such start may have missed as much.", "In PBEsol, Quantum ESPRESSO's energies for each area differ from VASP's by 1.1% on average, in 82 of our bare films.", "On average over the 306 of our bare Hf0.5Zr0.5O2 films that had both, one-shot HSE06 differs from self-consistent HSE06 by 0.2% in the energy for each area, +0.05 eV (+0.6%) in the ionisation energy and +0.13 eV (+2.4%) in the gap."], "doubts": ["Some of these results are doubtful; see the notes after them."], "thickness_at_the_crystal's_density_nm": 1.57, "r²SCAN+rVV10_phase": "Of the 42 bonds that its middle has as cut, it has broken 0, and it has made 0 new. As vectors they lie 0.11 Å from the crystal's. The coordination there is 6.5. So it keeps its phase. It is only metastable, as another film that was found lies 0.14 eV a cell (12 meV per cation) lower in r²SCAN+rVV10, at the same lattice. Of the 42 bonds that that one's middle has as cut, it has broken 3, and it has made 3 new. As vectors they lie 0.54 Å from the crystal's. The coordination there is 6.4. So it has left its phase, as it was cut. Of the compound's crystals that we calculated, each turned and strained to fit, the nearest to its middle is monoclinic (P2₁/c), with the atoms a root-mean-square 0.23 Å off, and the next is non-polar orthorhombic (Pbcn), at 0.30 Å. That is no close fit.", "energies": {"about": "The film's energy over that of its crystal, for the area of its two faces, so it's their mean.", "surface_energy_J_per_m2": {"r²SCAN+rVV10": 1.874, "r²SCAN": 1.602, "PBEsol": 1.544, "LDA": 1.822, "one-shot HSE06": 1.452, "HSE06": 1.449, "spread_as_percent_of_the_main_value": 23}, "the_compound's_usual_phase": "monoclinic (P2₁/c)", "the_film's_energy_over_that_phase's_crystal_meV_per_cation": {"r²SCAN+rVV10": 535.8, "r²SCAN": 479.6, "PBEsol": 464.7, "LDA": 526.6, "one-shot HSE06": 451.2, "HSE06": 450.8}, "its_own_crystal's_part_of_that_meV_per_cation": {"r²SCAN+rVV10": 38.7, "r²SCAN": 54.6, "PBEsol": 55.2, "LDA": 43.3, "one-shot HSE06": 66.1, "HSE06": 66.5}}, "r²SCAN+rVV10_stress": {"about": "The film's stress beyond its crystal's, as the mean of its two faces. It's positive where a face would shrink, and x is along the cell's first axis.", "surface_stress_N_per_m": {"xx": 1.05, "yy": 0.92, "xy": -5.66}}, "r²SCAN+rVV10_polarisation": {"the_crystal's_bound_charge_by_formal_charges": "0.04 e on each face of the cell (3 μC/cm²), positive on the top", "cations'_mean_shift_against_the_anions_along_x_y_and_the_normal_A": {"in_the_crystal": [0.0, -0.288, 0.015], "in_the_film's_middle": [0.007, -0.243, 0.006]}, "about_that_shift": "The film's is the crystal's, plus the mean change in each middle cation's offset from the centre of the 8 anions that are its nearest in the unstrained crystal.", "that_shift_in_the_middle_along_the_crystal's_as_percent_of_it": 84}, "levels_eV": {"the_top's_vacuum_over_the_bottom's": {"r²SCAN+rVV10": -0.2, "r²SCAN": -0.2, "PBEsol": -0.18, "LDA": -0.18, "HSE06": -0.2}, "about_the_edges": "Against the vacuum beside each face. The film's own edges are its last filled and first empty levels, wherever in the film they lie. The crystal's edges are those of the bulk, placed by the mean potential at the middle layers' cations, so they leave out surface states and confinement.", "the_film's_own_edges": {"r²SCAN+rVV10": {"top": {"ionisation_energy": 7.38, "electron_affinity": 3.5}, "bottom": {"ionisation_energy": 7.58, "electron_affinity": 3.7}, "gap": 3.88}, "one-shot HSE06": {"top": {"ionisation_energy": 8.16, "electron_affinity": 3.04}, "bottom": {"ionisation_energy": 8.35, "electron_affinity": 3.23}, "gap": 5.12}, "HSE06": {"top": {"ionisation_energy": 8.11, "electron_affinity": 3.1}, "bottom": {"ionisation_energy": 8.31, "electron_affinity": 3.3}, "gap": 5.01}}, "the_crystal's_edges": {"r²SCAN+rVV10": {"top": {"ionisation_energy": 7.79, "electron_affinity": 3.3}, "bottom": {"ionisation_energy": 7.98, "electron_affinity": 3.5}, "gap": 4.49}, "one-shot HSE06": {"top": {"ionisation_energy": 8.54, "electron_affinity": 2.83}, "bottom": {"ionisation_energy": 8.73, "electron_affinity": 3.03}, "gap": 5.71}, "HSE06": {"top": {"ionisation_energy": 8.53, "electron_affinity": 2.91}, "bottom": {"ionisation_energy": 8.73, "electron_affinity": 3.11}, "gap": 5.62}}}, "r²SCAN+rVV10_structure": {"about": "Coordinations are Hoppe's effective ones, with their weighted bond lengths. An anion's charge is Bader's, with its hydrogens'. A face's anions are those down to 1.2 Å under its outer layer of cations.", "space_group_within_0.05_A": "P1", "its_cut_leaves_two_like_faces": true, "the_crystal": {"coordination": 6.8, "bond_A": 2.139, "bader_charge_e": 2.67, "anions": ["4 O on 3 cations at 2.11 Å, -1.33 e", "4 O on 4 cations at 2.18 Å, -1.34 e"]}, "layers_of_cations_from_the_top": {"coordination": [4.8, 6.1, 6.5, 6.5, 6.1, 4.8], "bond_A": [2.052, 2.113, 2.127, 2.128, 2.115, 2.05], "bader_charge_e": [2.59, 2.66, 2.67, 2.67, 2.66, 2.59]}, "spacings_between_them_A": [2.652, 2.646, 2.638, 2.646, 2.663], "their_changes_from_the_crystal's_percent": [1.1, 0.8, 0.5, 0.8, 1.5], "each_face's_anions_and_any_foreign_ones_inside": {"top": ["2 O on 2 cations at 2.02 Å, -1.27 e", "1 O on 3 cations at 2.08 Å, -1.31 e", "1 O on 4 cations at 2.23 Å, -1.34 e"], "bottom": ["2 O on 2 cations at 2.02 Å, -1.27 e", "1 O on 3 cations at 2.08 Å, -1.31 e", "1 O on 4 cations at 2.23 Å, -1.35 e"]}, "cell_A": [[5.039, 0.0, 0.0], [0.0, 5.061, 0.0], [0.0, 0.0, 29.3]], "fractional_positions": {"O": "0.4978 0.9753 0.7606; 0.0133 0.5014 0.7542; 0.9628 0.0412 0.6980; 0.4862 0.4770 0.6913; 0.4790 0.9835 0.6722; 0.9566 0.5540 0.6614; 0.0588 0.0741 0.6083; 0.5328 0.4818 0.5972; 0.5360 0.9869 0.5842; 0.0650 0.5778 0.5697; 0.9442 0.0853 0.5188; 0.4703 0.4865 0.5058; 0.4697 0.9903 0.4947; 0.9386 0.5842 0.4794; 0.0603 0.0866 0.4287; 0.5342 0.4895 0.4163; 0.5329 0.9924 0.4034; 0.0640 0.5813 0.3898; 0.9547 0.0743 0.3377; 0.4830 0.4897 0.3281; 0.4795 0.9915 0.3089; 0.9607 0.5576 0.3001; 0.9992 0.0203 0.2448; 0.4946 0.4837 0.2394", "Hf": "0.2631 0.2234 0.7277; 0.7400 0.2303 0.6400; 0.2699 0.2338 0.5501; 0.7365 0.2385 0.4601; 0.2664 0.2433 0.3695; 0.7415 0.2529 0.2774", "Zr": "0.7479 0.7371 0.7238; 0.2625 0.7354 0.6305; 0.7408 0.7372 0.5397; 0.2658 0.7392 0.4497; 0.7431 0.7427 0.3596; 0.2567 0.7425 0.2699"}}, "notes_on_the_results": {"doubts": ["No barrier towards the lower film was calculated, so this one may only rest on a shoulder on the way there."]}, "run_times": ["a crystal's r²SCAN+rVV10 relaxation in VASP, with steps from PET-MAD, 5 runs (12 to 24 atoms): 246 to 776 s each on 16 vCPUs (AMD EPYC, Intel Xeon).", "a search of the faces with the learned potential PET-MAD, 2 runs (36 atoms): 199 to 308 s each on 16 vCPUs (AMD EPYC, Intel Xeon).", "a film's r²SCAN+rVV10 relaxation in VASP, with steps from PET-MAD, 2 runs (36 atoms): 528 to 745 s each on 16 vCPUs (AMD EPYC).", "relaxations with the learned potential PET-MAD, 2 runs (36 atoms): 28 to 48 s each on 8 vCPUs (Intel Xeon).", "a film's single points in VASP, in r²SCAN+rVV10, r²SCAN, PBEsol and the LDA, with Bader's charges by critic2 (36 atoms): 488 s on 16 vCPUs (AMD EPYC).", "a film's one-shot HSE06 single point in VASP, after one in r²SCAN+rVV10 (36 atoms): 352 s on 16 vCPUs (AMD EPYC).", "a film's HSE06 single point in VASP, after one in r²SCAN+rVV10 (36 atoms): 1,780 s on 32 vCPUs (AMD EPYC).", "a crystal's single points in VASP, in r²SCAN+rVV10, r²SCAN, PBEsol and the LDA, with Bader's charges by critic2 (12 atoms): 170 s on 8 vCPUs (AMD EPYC).", "a crystal's one-shot HSE06 single point in VASP, after one in r²SCAN+rVV10, 3 runs (12 atoms): 130 to 210 s each on 8 vCPUs (AMD EPYC).", "a crystal's HSE06 single point in VASP, after one in r²SCAN+rVV10 (12 atoms): 836 s on 16 vCPUs (AMD EPYC).", "a crystal's single points in VASP, in r²SCAN+rVV10, r²SCAN, PBEsol and the LDA, with Bader's charges by critic2, 2 runs (12 atoms): 169 to 322 s each on 16 vCPUs (AMD EPYC).", "a crystal's HSE06 single point in VASP, after one in r²SCAN+rVV10, 2 runs (12 atoms): 929 to 1,161 s each on 32 vCPUs (AMD EPYC)."]}